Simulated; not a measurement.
{"formula": "NaSn2(AsO4)3", "space_group": "R-3c", "property": "dielectric response", "method": {"name": "r²SCAN perturbation theory, at 0 K", "program": "dft", "known_error": "In our tests against measurements, in r²SCAN, electronic permittivities of main-group and closed-shell compounds were typically 4% too high (65 crystals)."}, "notes": ["The indices and the reflectance, at normal incidence, hold well below the gap and above the vibrations, and the polarisability is by Clausius and Mossotti's relation. A single permittivity is a mean over directions, and the single index and the reflectance follow from the mean electronic permittivity. The principal indices are listed lowest first, and the birefringence is their spread.", "Tensors have x along a and y in the plane of a and b, and a Born tensor is that of the atom at its site's listed position, with a row for each direction of the field. An element's sites are numbered in the structure's order.", "The listed frequencies are harmonic, at Γ and transverse, with each degenerate set given once, and a negative one is imaginary. Stability away from Γ wasn't calculated.", "The values leave out spin–orbit coupling.", "The remaining notes are on the crystal's structure and ground state.", "The gap in r²SCAN is typically 20 to 30% too narrow, by our tests."], "caution": "Some of these results are doubtful; see the notes after them.", "structure": {"cell": {"a": 9.017, "c": 22.728}, "sites": [["Na", "6b", 0, 0, 0], ["Sn", "12c", 0, 0, 0.1431], ["As", "18e", 0.2904, 0, 0.25], ["O", "36f", 0.0239, 0.1813, 0.9165], ["O", "36f", 0.0232, 0.2031, 0.1882]], "relaxed_in": "r²SCAN", "starting_structure": "a calculated one from the Materials Cloud three-dimensional crystals database, as copied in the data set Massive Atomic Diversity"}, "values": {"static_permittivity": null, "electronic_permittivity": 2.91, "ionic_permittivity": null, "refractive_index": 1.71, "principal_refractive_indices": [1.694, 1.713, 1.713], "birefringence": 0.019, "reflectance_below_the_gap": 0.068, "electronic_polarisability_Å3_per_formula_unit": 24.8, "static_permittivity_tensor": null, "electronic_permittivity_tensor": [[2.93, 0, 0], [0, 2.93, 0], [0, 0, 2.87]], "born_charges_e": [{"site": "Na", "mean": 1.19, "tensor": [[1.12, 0.01, 0], [-0.01, 1.12, 0], [0, 0, 1.33]]}, {"site": "Sn", "mean": 4.59, "tensor": [[4.64, -0.08, 0], [0.08, 4.64, 0], [0, 0, 4.49]]}, {"site": "As", "mean": 3.65, "tensor": [[3.9, 0, 0], [0, 3.59, 0], [0, -0.8, 3.46]]}, {"site": "O1", "mean": -1.82, "tensor": [[-1.34, 0.69, 0.2], [0.72, -2.68, -0.44], [0.35, -0.64, -1.42]]}, {"site": "O2", "mean": -1.74, "tensor": [[-1.36, 0.46, 0.52], [0.51, -1.82, -0.89], [0.43, -0.79, -2.03]]}], "infrared_active_frequencies_cm-1": [69, 84, 104, 112, 131, 134, 177, 180, 181, 206, 229, 245, 301, 303, 315, 335, 351, 371, 412, 461, 502, 822, 862, 890, 907, 944, 1010], "permittivity_that_each_adds": null, "other_optical_frequencies_cm-1": [-67, 46, 98, 104, 107, 118, 131, 136, 142, 163, 169, 177, 195, 218, 223, 240, 249, 263, 311, 318, 329, 333, 333, 340, 346, 358, 363, 381, 409, 426, 441, 479, 534, 824, 856, 894, 895, 927, 950, 956, 970, 999, 1001], "highest_polar_longitudinal_frequency_cm-1": 1036}, "ground_state": {"method": "r²SCAN", "program": "dft", "energy_above_hull_meV_per_atom": 6, "magnetic_order": "none"}, "notes_on_the_results": {"notes": ["The static permittivity is too unsure to count as a result. A vibration at Γ is imaginary, at 67i cm⁻¹, so in r²SCAN the crystal would distort, unless zero-point motion or heat holds it. The ions' response holds only at a minimum. Moving the atoms along the vibration at 67i cm⁻¹ would lower the space group to R-3. As calculated, the static permittivity would be 7.78 in the plane of a and b and 6.42 along c, with a mean of 7.33.", "The lowest optical vibration's kinetic energy is 100% O, and the highest one's 87% O and 13% As.", "By site, the lowest vibration's kinetic energy is 67% O1 and 33% O2.", "The structure's symmetry forbids piezoelectricity.", "The remaining notes are on the crystal's structure and ground state.", "The crystal lies 6 meV per atom above another structure of this formula, one built by analogy with a form of NaSn₂P₃O₁₂, in space group R-3."]}, "run_times": {"this_property": ["r²SCAN DFPT Γ-point phonons, permittivity and Born charges with their ground state (36 atoms, 3×3×3 k-mesh, further k-points of its own for the field's response): 1.8 min on 16 vCPUs (Intel Xeon)."]}}